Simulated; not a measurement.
{"formula": "AgPd2AuF8", "space_group": "P-1", "property": "effective masses", "method": {"name": "r²SCAN+rVV10 without spin–orbit coupling or phonons, as the bare bands' conductivity masses, averaged over each edge's carriers at 300 K", "program": "The DFT code and BoltzTraP2 26.3.1"}, "notes": ["By the lengths of its bonds it only just counts as layered, so the mass within its layers needn't be that of separate sheets.", "A carrier's mass is the harmonic mean over directions.", "The distance to the next band is the least at one k-point, among the states within 0.1 eV of the edge.", "The moments are held in their order, which a real crystal may have lost at 300 K. Another order, even of nearly the same energy, can halve or double a heavy mass.", "Values are capped at 50 mₑ. A heavier mass is only rough, and the interpolation's noise can make it far too light.", "The remaining notes are on the crystal's structure and ground state.", "Without a U, the gap in r²SCAN+rVV10 of a compound with moments on an open d shell can be several times too narrow.", "With spin–orbit coupling a gap in r²SCAN+rVV10 is usually too narrow, so it needn't be nearer the real one than the gap without.", "r²SCAN+rVV10 can choose the wrong magnetic order, or give one to a crystal that really has none."], "caution": "Some of these results are doubtful; see the notes after them.", "structure": {"cell": {"a": 4.093, "b": 4.944, "c": 8.215, "alpha": 87.7, "beta": 86.74, "gamma": 87.42}, "sites": [["Ag", "1a", 0, 0, 0], ["Pd", "2i", 0.4899, 0.5046, 0.2475], ["Au", "1b", 0, 0, 0.5], ["F", "2i", 0.1062, 0.7548, 0.2968], ["F", "2i", 0.1252, 0.7338, 0.8032], ["F", "2i", 0.3895, 0.2615, 0.4411], ["F", "2i", 0.4124, 0.2512, 0.9407]], "relaxed_in": "r²SCAN+rVV10", "starting_structure": "a calculated one from the Alexandria database"}, "values": {"electron_mass_mₑ": 18, "electron_masses_by_direction_mₑ": {"at 8° from [10−1]": 12, "at 30° from [101]": 16, "at 5° from the normal to the ac plane": "over 50"}, "electron_mass_within_layers_mₑ": 20, "electron_density_of_states_mass_mₑ": 15, "effective_density_of_conduction_states_at_300_K_per_cm3": 1.5e+21, "distance_to_the_next_conduction_band_of_its_spin_eV": 0.64, "hole_mass_mₑ": 4.6, "hole_masses_by_direction_mₑ": {"normal to the bc plane": 2.9, "at 5° from the normal to the ab plane": 4.4, "at 4° from b": 13}, "hole_mass_within_layers_mₑ": 5.5, "hole_density_of_states_mass_mₑ": 5.4, "effective_density_of_valence_states_at_300_K_per_cm3": 3.1e+20, "distance_to_the_next_valence_band_of_its_spin_eV": 0.0}, "ground_state": {"method": "r²SCAN+rVV10", "program": "dft", "energy_above_hull_meV_per_atom": 106, "magnetic_order": "antiferromagnetic"}, "notes_on_the_results": {"notes": ["Spin–orbit coupling, which is left out, takes much of r²SCAN+rVV10's gap, so the real masses may be far from these, and even several times lighter.", "Electrons: 12.4 mₑ at 8° from [10−1], 15.6 at 30° from [101] and 58 at 5° from the normal to the ac plane, with a harmonic mean of 18.5. Within the layers the mass runs from 12.5 mₑ at 20° from [10−1] to 57 at 5° from b, with a harmonic mean of 20.5, or 20.0 with the heavier counted as 50. Their density-of-states mass, with all bands and valleys, is 15.0 mₑ. At the edge's own wavevector, the next band of its spin lies 0.67 eV higher. Among the states within 0.1 eV of the edge, that vertical distance falls to about 0.64 eV.", "The gap of these bands, 0.11 eV, is well under HSE06's, 1.08, so their edges may be other states than the real ones, or have other shapes.", "The magnetic cell is twice as large as the crystal's primitive cell. That folds the bands, so the next band can be the same one, brought from another wavevector."], "on_the_method": {"known_error": "We have no test on magnets or on bands as narrow as its electrons' and holes', whose masses depend strongly on the functional, and whose real carriers often hop as small polarons."}}, "run_times": {"this_property": ["r²SCAN+rVV10 single point with band energies, 6 runs (24 atoms, 288 k-points, spin-polarised): from 51 s (bands at 1 k-point) to 2.0 min (bands at 320 k-points) on 16 vCPUs (AMD EPYC), summing to 8.1 min.", "BoltzTraP2, band interpolation and Boltzmann transport (24 atoms, 14 bands, 465 irreducible k-points): 11 s on 4 vCPUs (AMD EPYC).", "Together these used 2.2 vCPU-hours."]}}